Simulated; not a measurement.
{"case": "Mg in place of Si at the interface of GaP on Si(001)", "method": "The results below are calculated by density functional theory, and not measured. Each follows the name of its functional. The learned potential PET-MAD relaxed 106 starting structures. From its lowest, undistorted sites, forms found in other regions and displacements of the best, r²SCAN in our DFT code (PAW, 500 eV, Gaussian smearing of 0.1 eV) relaxed 20 to 0.02 eV/Å on a shifted 3×3 k-mesh, and gave the listed sites' values on 7×7. The cell keeps the clean superlattice's size. HSE06, also in our DFT code, ran on the whole cell at r²SCAN's structures. Its value is its difference from r²SCAN on 3×3, added to r²SCAN's. Taking that on 2×2 instead moves the energies and shifts that are given by up to 0.03 eV. For 1 of HSE06's sites our DFT code warned that a state with a gap or unpaired electrons might lie lower, which wasn't pursued. Band edges are the bulk crystal's in the same functional, placed in the cell by the potential at its atoms. For the lower density, only each region's lowest site, and any undistorted rival of a distorted one, were relaxed again by r²SCAN in a wider cell, with spin where they had it and values on 4×4. The meshes leave a change of under about 0.03 eV between the densities unresolved. A site has spin only where a moment is given. Nothing has spin–orbit coupling.", "check_against_measurements": "Eight partition energies, of B, P and As between Si or Ge and SiGe and of Be and Zn at junctions on GaAs and InP, were compared with values worked out from measured concentrations, after scaling to the measured alloy where that differed. r²SCAN had the preferred side right in all eight and missed them by 0.05 eV (root mean square), and HSE06 by 0.07 eV, against 0.12 eV for guessing no preference. Arsenic was tested only against Ge, and the values on Si are means over two ordered alloys, of which that with 25% Ge gave P no preference. No measurement tested the segregation energies to the interface itself, the shifts, the offsets, any interstitial, any other dopant or host, or any other sort of junction.", "numerical_checks": "In 13 cases at such junctions, r²SCAN single points in VASP came within 0.02 eV of our DFT code's for one segregation energy each and any shift, and a finer k-mesh moved those by up to 0.02 eV. A longer search found no lower site for that energy. In eight more, with Li, Na, Cu, Br, Tl, Pb, Sc and Cd, r²SCAN in VASP came within 0.03 eV.", "limits": "This is one ordered interface at 0 K, with one dopant atom in each cell. It has no steps, dislocations, vacancies, clusters or second phases, which can dominate a real sample, and nothing tests whether so much of the dopant would dissolve.", "interface": "Calculated figures here are r²SCAN's, unless another method is named. The cell is a coherent (001) superlattice of 27 Å of Si and 27 Å of GaP, in the diamond and zinc-blende structures, at r²SCAN's lattice constant of Si (a = 5.444 Å). The GaP is compressed by 0.1% in the plane. Each interface has one plane of Si and Ga in a chequered pattern, between a plane of Si and one of P, which keeps it neutral. The atoms and the period were relaxed in r²SCAN from the ideal lattice's sites. No other arrangement was tried, and there are no dislocations.", "definitions": "The segregation energy is that of the cell with Mg on the lowest site found at the interface, less that with it on the lowest found in one side's interior, both in place of Si. It is negative where the dopant prefers the interface, which reaches from about 3.4 Å under the boundary to 3.4 Å over it. The boundary is the height at which Si, below, meets GaP. The energies in sites count from that lowest site at the interface. Every cell is neutral and has one dopant, so in an interior too the dopants form a sheet. Its carriers can pass to the other side, 1 to 2 nm away, so that reference isn't a bulk crystal's at a set Fermi level. The shift is the rise that the dopant gives to the bands of GaP against those of Si, from the electrostatic potential at each side's deep atoms, followed along its slope to the boundary. Only one of the cell's two interfaces is doped. An offset is the edge of GaP less that of Si. Mg was also tried as an interstitial, with DFT only where the potential put that near the lowest. Sites that replace different atoms are compared at the chemical potentials that the crystals Si and GaP set. It wasn't tried in place of Ga or P, where it may lie lower.", "warnings": ["Some of these results are doubtful; see the notes after them."], "dopant_density_in_1e14_per_cm2": 1.69, "segregation_energy_eV": {"from the interior of Si": {"r2SCAN": -1.33, "HSE06": -1.54}}, "band_offset_shift_eV": {"r2SCAN": 0.47, "HSE06": 0.48}, "lowest_site_at_the_interface": {"relaxed_in": "r2SCAN", "place": "the first atomic layer of Si", "sort": "in place of Si", "height_over_the_boundary_A": -0.1, "neighbours": "2 P at 2.46 Å and 2 Si at 2.91 Å", "replaces_atom": 79, "largest_move_of_another_atom_A": 0.6}, "band_offsets_eV": {"r2SCAN": {"clean": {"valence": -0.71, "conduction": 0.36}, "doped": {"valence": -0.24, "conduction": 0.83}}, "HSE06": {"clean": {"valence": -0.76, "conduction": 0.32}, "doped": {"valence": -0.28, "conduction": 0.8}}}, "at_a_lower_density_in_r2SCAN": {"dopant_density_in_1e14_per_cm2": 0.84, "segregation_energy_eV": {"from the interior of Si": -1.89}, "band_offset_shift_eV": null, "neighbours_at_the_interface": "2 P at 2.43 Å and 2 Si at 2.61 to 2.62 Å"}, "sites": [{"relaxed_in": "r2SCAN", "place": "the interior of Si", "sort": "in place of Si", "height_over_the_boundary_A": -14.9, "neighbours": "4 Si at 2.58 to 2.60 Å", "replaces_atom": 33, "counts_as_the_interface": false, "energy_eV": {"r2SCAN": 1.33, "HSE06": 1.54}}, {"relaxed_in": "r2SCAN", "place": "the interior of Si", "sort": "in place of Si", "height_over_the_boundary_A": -13.6, "neighbours": "4 Si at 2.59 Å", "replaces_atom": 37, "counts_as_the_interface": false, "energy_eV": {"r2SCAN": 1.33}}, {"relaxed_in": "r2SCAN", "place": "the seventh atomic layer of Si", "sort": "in place of Si", "height_over_the_boundary_A": -8.1, "neighbours": "4 Si at 2.59 Å", "replaces_atom": 53, "counts_as_the_interface": false, "energy_eV": {"r2SCAN": 1.34}}, {"relaxed_in": "r2SCAN", "place": "the third atomic layer of Si", "sort": "in place of Si", "height_over_the_boundary_A": -2.8, "neighbours": "4 Si at 2.56 to 2.64 Å", "replaces_atom": 69, "counts_as_the_interface": true, "energy_eV": {"r2SCAN": 1.38}, "band_offset_shift_eV": {"r2SCAN": null}}, {"relaxed_in": "r2SCAN", "place": "the first atomic layer of Si", "sort": "in place of Si", "height_over_the_boundary_A": -0.1, "neighbours": "2 P at 2.46 Å and 2 Si at 2.91 Å", "replaces_atom": 79, "largest_move_of_another_atom_A": 0.6, "counts_as_the_interface": true, "energy_eV": {"r2SCAN": 0.0, "HSE06": 0.0}, "band_offset_shift_eV": {"r2SCAN": 0.47, "HSE06": 0.48}}], "change_in_an_electrons_potential_energy": {"about": "In r²SCAN, with the dopant on that lowest site: the median over the other atoms in slices of 4 Å, against the deep atoms of Si.", "height_over_the_boundary_A": [-25, -22, -18, -14, -10, -5, -2, 2, 5, 10, 14, 18, 22, 26], "eV": [0.09, 0.06, 0.03, -0.01, -0.05, -0.09, -0.12, 0.33, 0.3, 0.27, 0.23, 0.19, 0.15, 0.12]}, "why_null": ["For the lower density's shift and a shift in sites: the doped cell has a partly filled band or bent bands, so that the shift depends on where it's read."], "structures": {"about": "Cartesian positions in Å, both relaxed in r²SCAN. The doped one has the lowest site at the interface, and began from PET-MAD's relaxed structure. Atoms count from 1.", "cell": [[7.6995, 0.0, 0.0], [0.0, 7.6995, 0.0], [0.0, 0.0, 54.4692]], "boundary_z": 26.53, "clean": ["Si 1.954 0.000 0.697", "Si 5.804 3.850 0.697", "Si 5.744 0.000 0.697", "Si 1.895 3.850 0.697", "Si 1.924 1.925 2.053", "Si 5.774 5.775 2.053", "Si 1.924 5.775 2.053", "Si 5.774 1.925 2.053", "Si 3.849 1.946 3.414", "Si -0.001 5.796 3.414", "Si 3.849 5.754 3.414", "Si -0.001 1.904 3.415", "Si -0.001 0.000 4.793", "Si 3.849 3.850 4.792", "Si 3.849 0.000 4.757", "Si -0.001 3.850 4.757", "Si 1.932 0.000 6.136", "Si 5.782 3.850 6.136", "Si 5.766 0.000 6.136", "Si 1.917 3.850 6.136", "Si 1.924 1.925 7.497", "Si 5.774 5.775 7.497", "Si 1.924 5.775 7.497", "Si 5.774 1.925 7.497", "Si 3.849 1.928 8.858", "Si -0.001 5.778 8.858", "Si 3.849 5.772 8.858", "Si -0.001 1.922 8.857", "Si -0.001 0.000 10.221", "Si 3.849 3.850 10.221", "Si 3.849 0.000 10.216", "Si -0.001 3.850 10.216", "Si 1.925 0.000 11.580", "Si 5.775 3.850 11.580", "Si 5.773 0.000 11.580", "Si 1.923 3.850 11.580", "Si 1.924 1.925 12.941", "Si 5.774 5.775 12.941", "Si 1.924 5.775 12.941", "Si 5.774 1.925 12.941", "Si 3.849 1.924 14.302", "Si -0.001 5.774 14.302", "Si 3.849 5.775 14.302", "Si -0.001 1.926 14.302", "Si -0.001 0.000 15.661", "Si 3.849 3.850 15.661", "Si 3.848 0.000 15.665", "Si -0.001 3.850 15.665", "Si 1.921 0.000 17.024", "Si 5.771 3.850 17.024", "Si 5.776 0.000 17.024", "Si 1.927 3.850 17.024", "Si 1.924 1.925 18.385", "Si 5.774 5.775 18.385", "Si 1.924 5.775 18.385", "Si 5.773 1.925 18.385", "Si 3.849 1.917 19.746", "Si -0.001 5.767 19.746", "Si 3.849 5.783 19.746", "Si -0.001 1.933 19.746", "Si -0.001 0.000 21.089", "Si 3.849 3.850 21.089", "Si 3.849 0.000 21.125", "Si -0.001 3.850 21.125", "Si 1.903 0.000 22.467", "Si 5.753 3.850 22.467", "Si 5.795 0.000 22.467", "Si 1.945 3.850 22.467", "Si 1.924 1.925 23.829", "Si 5.774 5.774 23.829", "Si 1.924 5.775 23.829", "Si 5.774 1.925 23.829", "Si 3.849 1.894 25.184", "Si 0.000 5.745 25.184", "Si 3.849 5.803 25.184", "Si -0.001 1.954 25.185", "Ga -0.001 0.000 26.506", "Ga 3.849 3.849 26.506", "Si 3.849 -0.001 26.549", "Si 0.000 3.850 26.549", "P 1.971 0.000 27.891", "P 5.821 3.850 27.890", "P 5.727 0.000 27.891", "P 1.877 3.849 27.891", "Ga 1.924 1.924 29.258", "Ga 5.774 5.775 29.259", "Ga 1.925 5.774 29.259", "Ga 5.774 1.925 29.258", "P 3.849 1.945 30.623", "P 0.000 5.795 30.623", "P 3.850 5.754 30.623", "P -0.001 1.904 30.623", "Ga 0.000 0.000 32.006", "Ga 3.849 3.850 32.006", "Ga 3.849 0.000 31.971", "Ga 0.000 3.850 31.971", "P 1.932 0.000 33.353", "P 5.782 3.850 33.353", "P 5.767 0.000 33.353", "P 1.917 3.850 33.353", "Ga 1.925 1.925 34.718", "Ga 5.774 5.775 34.718", "Ga 1.925 5.775 34.718", "Ga 5.774 1.925 34.718", "P 3.850 1.927 36.082", "P 0.000 5.777 36.082", "P 3.849 5.773 36.082", "P 0.000 1.923 36.082", "Ga 0.000 0.000 37.448", "Ga 3.849 3.850 37.448", "Ga 3.850 0.000 37.445", "Ga 0.000 3.850 37.445", "P 1.925 0.000 38.811", "P 5.775 3.850 38.811", "P 5.774 0.000 38.811", "P 1.924 3.850 38.811", "Ga 1.924 1.925 40.176", "Ga 5.774 5.775 40.176", "Ga 1.924 5.775 40.176", "Ga 5.774 1.925 40.176", "P 3.849 1.925 41.540", "P 0.000 5.774 41.540", "P 3.849 5.775 41.540", "P 0.000 1.926 41.540", "Ga -0.001 0.000 42.903", "Ga 3.849 3.850 42.903", "Ga 3.849 0.000 42.906", "Ga 0.000 3.850 42.906", "P 1.922 0.000 44.269", "P 5.772 3.850 44.269", "P 5.776 0.000 44.269", "P 1.926 3.850 44.269", "Ga 1.924 1.925 45.634", "Ga 5.774 5.775 45.634", "Ga 1.924 5.775 45.634", "Ga 5.774 1.925 45.634", "P 3.849 1.918 46.998", "P -0.001 5.767 46.998", "P 3.849 5.783 46.998", "P -0.001 1.933 46.998", "Ga 0.000 0.000 48.345", "Ga 3.849 3.850 48.345", "Ga 3.849 0.000 48.380", "Ga -0.001 3.850 48.380", "P 1.904 0.000 49.728", "P 5.753 3.850 49.728", "P 5.794 0.000 49.728", "P 1.945 3.850 49.728", "Ga 1.924 1.925 51.093", "Ga 5.774 5.775 51.093", "Ga 1.924 5.775 51.093", "Ga 5.774 1.925 51.092", "P 3.849 1.878 52.460", "P -0.001 5.728 52.461", "P 3.849 5.822 52.461", "P -0.001 1.972 52.460", "Ga -0.001 0.001 53.845", "Ga 3.849 3.850 53.845", "Si 3.849 0.000 53.802", "Si -0.001 3.850 53.802"], "doped": ["Si 1.978 -0.001 0.594", "Si 5.828 3.848 0.593", "Si 5.769 -0.001 0.594", "Si 1.919 3.848 0.593", "Si 1.948 1.924 1.945", "Si 5.798 5.773 1.945", "Si 1.948 5.773 1.945", "Si 5.798 1.924 1.945", "Si 3.873 1.945 3.302", "Si 0.024 5.794 3.302", "Si 3.873 5.752 3.302", "Si 0.024 1.903 3.302", "Si 0.024 -0.001 4.676", "Si 3.873 3.848 4.677", "Si 3.873 -0.001 4.639", "Si 0.024 3.848 4.641", "Si 1.957 -0.001 6.014", "Si 5.806 3.849 6.017", "Si 5.789 -0.001 6.014", "Si 1.941 3.849 6.017", "Si 1.949 1.922 7.372", "Si 5.798 5.775 7.372", "Si 1.949 5.775 7.372", "Si 5.798 1.922 7.372", "Si 3.873 1.925 8.730", "Si 0.024 5.779 8.728", "Si 3.873 5.772 8.730", "Si 0.024 1.918 8.728", "Si 0.024 -0.001 10.092", "Si 3.873 3.849 10.088", "Si 3.873 -0.001 10.088", "Si 0.024 3.849 10.077", "Si 1.949 -0.001 11.449", "Si 5.803 3.849 11.438", "Si 5.798 -0.001 11.449", "Si 1.944 3.849 11.438", "Si 1.946 1.930 12.800", "Si 5.801 5.768 12.800", "Si 1.946 5.768 12.800", "Si 5.801 1.930 12.800", "Si 3.874 1.935 14.152", "Si 0.024 5.769 14.163", "Si 3.874 5.762 14.152", "Si 0.024 1.929 14.163", "Si 0.024 -0.001 15.511", "Si 3.874 3.849 15.529", "Si 3.874 -0.001 15.483", "Si 0.024 3.849 15.532", "Si 1.963 -0.001 16.848", "Si 5.797 3.849 16.895", "Si 5.784 -0.001 16.848", "Si 1.950 3.849 16.895", "Si 1.960 1.899 18.228", "Si 5.787 5.798 18.228", "Si 1.960 5.798 18.228", "Si 5.787 1.899 18.228", "Si 3.873 1.909 19.608", "Si 0.024 5.826 19.560", "Si 3.873 5.788 19.608", "Si 0.024 1.872 19.560", "Si 0.024 -0.001 21.012", "Si 3.873 3.849 20.946", "Si 3.873 -0.001 21.004", "Si 0.024 3.849 20.797", "Si 1.959 -0.001 22.391", "Si 5.871 3.849 22.200", "Si 5.788 -0.001 22.391", "Si 1.876 3.849 22.200", "Si 1.887 2.013 23.665", "Si 5.860 5.685 23.665", "Si 1.886 5.685 23.665", "Si 5.860 2.013 23.665", "Si 3.873 2.472 24.819", "Si 0.024 5.759 25.119", "Si 3.873 5.225 24.819", "Si 0.024 1.939 25.119", "Ga 0.024 -0.001 26.513", "Ga 3.873 3.849 26.789", "Mg 3.874 -0.001 26.354", "Si 0.024 3.849 26.472", "P 1.926 -0.001 27.860", "P 5.919 3.849 27.931", "P 5.821 -0.001 27.860", "P 1.828 3.849 27.931", "Ga 1.907 1.862 29.254", "Ga 5.840 5.835 29.254", "Ga 1.907 5.835 29.254", "Ga 5.840 1.862 29.254", "P 3.874 1.939 30.574", "P 0.024 5.782 30.658", "P 3.873 5.758 30.574", "P 0.024 1.915 30.658", "Ga 0.024 -0.001 32.012", "Ga 3.874 3.848 31.956", "Ga 3.874 -0.001 31.933", "Ga 0.024 3.849 31.994", "P 1.967 -0.001 33.334", "P 5.789 3.849 33.336", "P 5.780 -0.001 33.334", "P 1.959 3.849 33.336", "Ga 1.958 1.924 34.692", "Ga 5.790 5.773 34.692", "Ga 1.958 5.773 34.692", "Ga 5.790 1.924 34.692", "P 3.874 1.925 36.062", "P 0.024 5.775 36.044", "P 3.874 5.773 36.062", "P 0.024 1.922 36.044", "Ga 0.024 -0.001 37.405", "Ga 3.874 3.849 37.417", "Ga 3.874 -0.001 37.416", "Ga 0.024 3.849 37.403", "P 1.946 -0.001 38.771", "P 5.802 3.849 38.771", "P 5.801 -0.001 38.771", "P 1.945 3.849 38.771", "Ga 1.947 1.924 40.128", "Ga 5.800 5.773 40.128", "Ga 1.947 5.773 40.128", "Ga 5.800 1.924 40.128", "P 3.874 1.923 41.488", "P 0.024 5.773 41.491", "P 3.874 5.774 41.488", "P 0.024 1.924 41.491", "Ga 0.024 -0.001 42.846", "Ga 3.874 3.849 42.843", "Ga 3.874 -0.001 42.847", "Ga 0.024 3.849 42.850", "P 1.947 -0.001 44.208", "P 5.796 3.849 44.208", "P 5.800 -0.001 44.208", "P 1.952 3.849 44.208", "Ga 1.949 1.924 45.565", "Ga 5.798 5.773 45.565", "Ga 1.949 5.773 45.565", "Ga 5.798 1.924 45.565", "P 3.874 1.916 46.926", "P 0.024 5.766 46.926", "P 3.874 5.781 46.926", "P 0.024 1.931 46.926", "Ga 0.024 -0.001 48.265", "Ga 3.874 3.848 48.265", "Ga 3.874 -0.001 48.301", "Ga 0.024 3.848 48.301", "P 1.928 -0.001 49.645", "P 5.778 3.849 49.645", "P 5.819 -0.001 49.645", "P 1.969 3.849 49.645", "Ga 1.949 1.924 51.002", "Ga 5.798 5.773 51.002", "Ga 1.949 5.773 51.002", "Ga 5.798 1.924 51.002", "P 3.873 1.877 52.366", "P 0.024 5.727 52.366", "P 3.873 5.820 52.366", "P 0.024 1.970 52.366", "Ga 0.024 -0.001 53.745", "Ga 3.873 3.848 53.745", "Si 3.873 -0.001 53.702", "Si 0.024 3.848 53.702"]}, "notes_on_the_results": {"warnings": ["The cell is so narrow that on a main site, in r²SCAN, Mg presses one of its neighbours to 2.75 Å from one of its copy's, against 3.91 Å in the clean cell. So the results may be far from a lone dopant's.", "The lowest site is interstitial or distorted, so its shift may be mostly its own dipole's, which a like site that points the other way would reverse.", "In r²SCAN the segregation energy from Si changes by −0.56 eV at the lower density, so the main value isn't a lone dopant's."]}, "run_times": ["r²SCAN relaxation in our DFT code, 29 runs (160 to 320 atoms): 74 to 1,239 s each on 16 vCPUs (AMD EPYC, Intel Xeon).", "search of the dopant's sites with the learned potential PET-MAD (160 atoms): 238 s on 16 vCPUs (Intel Xeon).", "r²SCAN single point in our DFT code, 18 runs (2 to 160 atoms): 4 to 707 s each on 16 vCPUs (AMD EPYC, Intel Xeon).", "run in our DFT code that needed a larger machine, 4 runs (160 atoms): 544 to 804 s each on 60 vCPUs (AMD EPYC, Intel Xeon).", "r²SCAN single point in our DFT code, 5 runs (160 to 320 atoms): 264 to 948 s each on 60 vCPUs (AMD EPYC, Intel Xeon).", "run in our DFT code that needed a larger machine (160 atoms): 222 s on 16 vCPUs (AMD EPYC).", "HSE06 single point in our DFT code (160 atoms): 172 s on 60 vCPUs (Intel Xeon).", "HSE06 single point in our DFT code, 2 runs (160 atoms): 177 to 255 s each on 32 vCPUs (AMD EPYC).", "HSE06 single point in our DFT code, 3 runs (160 atoms): 110 to 525 s each on 16 vCPUs (AMD EPYC, Intel Xeon).", "r²SCAN single point in our DFT code, 2 runs (320 atoms): 394 to 486 s each on 32 vCPUs (AMD EPYC).", "r²SCAN band edges of a bulk crystal in our DFT code, 4 runs (2 atoms): 4 to 9 s each on 16 vCPUs (AMD EPYC).", "HSE06 band edges of a bulk crystal in our DFT code, 2 runs (2 atoms): 6 to 13 s each on 16 vCPUs (AMD EPYC)."]}